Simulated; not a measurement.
{"formula": "CoAlF6", "space_group": "P-1", "property": "relaxed structure and formation energy", "method": {"name": "r²SCAN+U (U = 2.3 eV on Co)", "program": "dft", "known_error": "On oxides and halides with a U in our tests, it missed measured formation enthalpies by 0.03 eV per atom and volumes by 1% on average. Its competing phases and elements may have used any of our builds. Put on one zero, their energies agreed within 0.13 meV per atom in nine of ten, but about one magnetic run in fifty ended in another state."}, "notes": ["A learned potential took the relaxation's first steps, and DFT finished it. No distortion of lower symmetry was looked for, except any that an order of spins or orbitals brings, so the crystal may be unstable against one.", "The hull is built from a list of measured and predicted phases of these elements, in the same method. Most of those were relaxed by a learned potential and then loosely by DFT, which in a few left the potential's cell as it was.", "The energies of the metals with a U, and of O₂, F₂ and Cl₂, each have a shift that is fitted to measured formation enthalpies.", "In our tests on fluorides of Cr and Co, the method favoured the metal's higher valence by about 0.2 eV per metal atom, which bears on the energy above the hull.", "A label such as F1 counts that element's sites, in the structure's order.", "The formation energy is relative to Co's fitted energy, fcc Al and F₂'s fitted energy.", "Our list of phases has no other structure of this formula, so none was compared.", "Its gap is called direct or indirect in the zone of the magnetic cell, which is twice as large as the crystal's primitive cell and folds its bands.", "In our tests on five chlorides and bromides, the gap in r²SCAN with a U was up to 1.5 eV too narrow. We have tested no fluoride, whose gap may be several eV too narrow.", "r²SCAN+U can choose the wrong magnetic order, or give one to a crystal that really has none.", "With a U, an order of the d orbitals can distort a crystal far more than it really does."], "caution": "Some of these results are doubtful; see the notes after them.", "values": {"formation_energy_eV_per_atom": -2.987, "energy_above_hull_meV_per_atom": 21, "band_gap_eV": 2.32, "gap_is_direct": false, "least_direct_gap_eV": 2.34, "density_g_per_cm3": 3.71, "volume_Å3_per_atom": 11.2, "magnetic_order": "antiferromagnetic", "kind_of_order_is_decided_in_this_method": true, "net_moment_μB_per_formula_unit": 0.0, "dimensions_of_bonding": 3, "is_polar": false, "nearest_neighbours_Å": {"Al–F": 1.79, "Co–F": 1.9}, "neighbours": {"Co": "6 F (2 at 1.90, 2 at 1.91 and 2 at 1.93 Å) [CoF₆ octahedron]", "Al": "6 F (2 at 1.79 and 4 at 1.81 Å) [AlF₆ octahedron]", "F1": "1 Al at 1.81 Å and 1 Co at 1.90 Å (Al–F–Co 146°)", "F2": "1 Al at 1.81 Å and 1 Co at 1.91 Å (Al–F–Co 147°)", "F3": "1 Al at 1.79 Å and 1 Co at 1.93 Å (Al–F–Co 145°)"}, "shortest_distances_of_other_pairs_Å": {"Co–Al": 3.55}, "lowest_mixture_of_other_formulas": [{"formula": "AlF3", "space_group": "R-3c", "share_of_atoms": 0.5, "formation_energy_eV_per_atom": -3.886, "structure_is_from": "the Materials Project"}, {"formula": "CoF3", "space_group": "C2/c", "share_of_atoms": 0.5, "formation_energy_eV_per_atom": -2.131}], "energy_above_that_mixture_meV_per_atom": 21}, "structure": {"cell": {"a": 4.861, "b": 4.887, "c": 5.143, "alpha": 62.29, "beta": 62.01, "gamma": 60.69}, "sites": [["Co", "1a", 0, 0, 0], ["Al", "1h", 0.5, 0.5, 0.5], ["F", "2i", 0.1449, 0.3663, 0.7462], ["F", "2i", 0.2538, 0.8494, 0.2623], ["F", "2i", 0.3744, 0.7408, 0.74]], "relaxed_in": "r²SCAN+U (U = 2.3 eV on Co)", "before_relaxation": {"source": "a calculated one from the Alexandria database", "space_group": "R-3", "cell": {"a": 4.873, "c": 12.77}, "sites": [["Co", "3a", 0, 0, 0], ["Al", "3b", 0, 0, 0.5], ["F", "18f", 0.0039, 0.3871, 0.2488]]}}, "notes_on_the_results": {"notes": ["The crystal's relaxation began in space group R-3 with 8 atoms in the primitive cell, and didn't keep that symmetry.", "Through its 6 F, Co shares corners with 6 Al. Through its 6 F, Al shares corners with 6 Co.", "Occupations of the d shells' natural orbitals, out of 1 for each spin, with U = 2.3 eV on Co: Co, majority 1.00 × 3, 0.99 × 2 and minority 1.00, 0.25, 0.21, 0.12, 0.10.", "The electrons with a U may settle in several states, and this is the lowest that a search found in this cell. The orbitals with a U have less symmetry than the starting structure, and the atoms were free to follow."]}, "run_times": {"relaxation_and_ground_state": ["The learned potential PET-OMat, first guess at the structure, which DFT may not use (8 atoms): 10 s on 4 vCPUs (AMD EPYC).", "r²SCAN+U single point (8 atoms, 100 k-points, spin-polarised): 7 s on 4 vCPUs (AMD EPYC).", "r²SCAN+U search for the lowest filling of the orbitals, 3 runs (spin-polarised, light settings): from 8 s (16 atoms, 18 k-points) to 50 s (8 atoms, 3×3×3 k-mesh) on 4 vCPUs (AMD EPYC), summing to 88 s.", "r²SCAN+U single point, 20 runs: from 4 s (8 atoms, 4×4×4 k-mesh, light settings) to 14 s (8 atoms, 5×5×5 k-mesh, spin-polarised) on 4 vCPUs (AMD EPYC), summing to 3.2 min.", "r²SCAN+U single point, 3 runs (16 atoms, spin-polarised): from 13 s (224 k-points) to 32 s (210 k-points) on 16 vCPUs, summing to 64 s.", "r²SCAN+U relaxation (8 atoms, 100 k-points, spin-polarised, 7 steps): 20 s on 4 vCPUs (AMD EPYC).", "r²SCAN+U relaxation, 5 runs: from 5 s (8 atoms, 5×5×5 k-mesh, 8 steps) to 17 s (16 atoms, 224 k-points, spin-polarised, 2 steps) on 16 vCPUs (AMD EPYC), summing to 64 s.", "r²SCAN+U single point with band energies, 2 runs (16 atoms, 224 k-points, spin-polarised): 11 s (bands at 44 k-points) and 18 s (bands at 227 k-points) on 16 vCPUs (AMD EPYC).", "Together these used 63 vCPU-minutes."]}}